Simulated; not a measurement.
{"formula": "Cu4HgF12", "space_group": "Immm", "property": "relaxed structure and formation energy", "method": {"name": "r²SCAN", "program": "dft", "known_error": "On oxides and halides in our tests, it missed measured formation enthalpies by 0.07 eV per atom and volumes by 1% on average. Its competing phases and elements may have used any of our builds. Put on one zero, their energies agreed within 0.13 meV per atom in nine of ten, but about one magnetic run in fifty ended in another state."}, "notes": ["A learned potential took the relaxation's first steps, and DFT finished it. No distortion of lower symmetry was looked for, except any that an order of spins or orbitals brings, so the crystal may be unstable against one.", "The values with spin–orbit coupling rest on a further run, with no atom moved and the spins started along c. All the others leave it out.", "The hull is built from a list of measured and predicted phases of these elements, in the same method. Most of those were relaxed by a learned potential and then loosely by DFT, which in a few left the potential's cell as it was.", "In our tests the cohesive energies of 22 transition metals missed by 0.4 eV per atom on average, and a compound carries its elements' errors in proportion.", "A label such as F1 counts that element's sites, in the structure's order.", "The formation energy is relative to fcc Cu, solid Hg and F₂ molecules.", "Without a U, r²SCAN can turn an insulating oxide or halide with moments into a metal.", "r²SCAN can give a metal moments that are too large, or that the real one lacks, and can choose the wrong order."], "caution": "Some of these results are doubtful; see the notes after them.", "values": {"formation_energy_eV_per_atom": -1.713, "energy_above_hull_meV_per_atom": 3, "cohesive_energy_eV_per_atom": 3.28, "band_gap_eV": 0.0, "states_at_fermi_level_per_eV_per_atom": 0.09, "unenhanced_sommerfeld_coefficient_mJ_per_K2_per_mol_of_atoms": 0.22, "density_g_per_cm3": 5.18, "volume_Å3_per_atom": 12.86, "magnetic_order": "antiferromagnetic", "kind_of_order_is_decided_in_this_method": true, "net_moment_μB_per_formula_unit": 0.0, "formation_energy_with_spin_orbit_eV_per_atom": -1.709, "band_gap_with_spin_orbit_eV": 0.0, "states_at_fermi_level_with_spin_orbit_per_eV_per_atom": 0.09, "dimensions_of_bonding": 3, "is_polar": false, "nearest_neighbours_Å": {"Cu–F": 1.88, "Hg–F": 2.33}, "neighbours": {"Cu": "6 F (2 at 1.88, 2 at 1.92 and 2 at 2.01 Å) [CuF₆ octahedron, angles 86 to 94°]", "Hg": "8 F (4 at 2.33 and 4 at 2.50 Å) [HgF₈ cube]", "F1": "2 Cu at 1.88 Å (156° apart)", "F2": "2 Cu at 1.92 Å (156° apart) and 1 Hg at 2.50 Å", "F3": "2 Cu at 2.01 Å (162° apart) and 1 Hg at 2.33 Å"}, "shortest_distances_of_other_pairs_Å": {"Cu–Hg": 3.29, "Cu–Cu": 3.68}, "lowest_mixture_of_other_formulas": [{"formula": "CuF3", "space_group": "R-3c", "share_of_atoms": 0.471, "formation_energy_eV_per_atom": -1.662, "structure_is_from": "our own calculations"}, {"formula": "CuHgF4", "space_group": "I4/mcm", "share_of_atoms": 0.353, "formation_energy_eV_per_atom": -1.729, "structure_is_by_analogy": true}, {"formula": "CuF2", "space_group": "P2_1/c", "share_of_atoms": 0.176, "formation_energy_eV_per_atom": -1.833, "structure_is_from": "the Materials Project"}], "energy_above_that_mixture_meV_per_atom": 3}, "structure": {"cell": {"a": 7.361, "b": 7.502, "c": 7.92}, "sites": [["Cu", "8k", 0.25, 0.25, 0.25], ["Hg", "2a", 0, 0, 0], ["F", "8l", 0, 0.2955, 0.2734], ["F", "8m", 0.1968, 0, 0.258], ["F", "8n", 0.212, 0.2304, 0]], "relaxed_in": "r²SCAN", "before_relaxation": {"source": "a calculated one from the Alexandria database", "space_group": "I4/mmm", "cell": {"a": 7.791, "c": 7.543}, "sites": [["Cu", "8f", 0.25, 0.25, 0.25], ["Hg", "2a", 0, 0, 0], ["F", "8h", 0.2785, 0.2785, 0], ["F", "16n", 0, 0.243, 0.209]]}}, "notes_on_the_results": {"notes": ["The states at the Fermi level are averaged over about 0.1 eV. Its bands overlap so little that this average may be what gives it most of them, so they and the Sommerfeld coefficient are only rough.", "The crystal's relaxation began in space group I4/mmm with 17 atoms in the primitive cell, and didn't keep that symmetry.", "Through its 6 F, Cu shares edges with 2 Hg, and corners with 6 Cu (Cu–F–Cu 156 to 162°). Through its 8 F, Hg shares edges with 8 Cu.", "No other structure of this formula was found to lie lower.", "It has no gap, as the valence and conduction bands overlap, by at least 0.04 eV.", "With spin–orbit coupling it has no gap, as the valence and conduction bands overlap by at least 0.05 eV. Without it there is none, as they overlap by at least 0.04 eV. The two overlaps come from different k-points, so a change in them needn't all be the coupling's."]}, "run_times": {"relaxation_and_ground_state": ["The learned potential PET-MAD, first guess at the structure, which DFT may not use (17 atoms): 10 s on 4 vCPUs (AMD EPYC).", "r²SCAN single point, 6 runs (17 atoms): from 15 s (5×5×5 k-mesh, light settings) to 37 s (5×5×5 k-mesh, spin-polarised, light settings) on 4 vCPUs (Intel Xeon), summing to 2.7 min.", "r²SCAN single point, 7 runs (spin-polarised): from 8 s (34 atoms, 72 k-points, light settings) to 53 s (17 atoms, 500 k-points) on 16 vCPUs, summing to 2.4 min.", "r²SCAN relaxation, 3 runs (17 atoms, spin-polarised): from 10 s (8×8×8 k-mesh, 2 steps) to 30 s (5×5×5 k-mesh, 8 steps) on 16 vCPUs, summing to 63 s.", "r²SCAN single point with band energies, 3 runs (17 atoms, 500 k-points, spin-polarised): from 68 s (bands at 282 k-points) to 98 s (bands at 45 k-points) on 16 vCPUs, summing to 4.0 min.", "r²SCAN single point with density of states (17 atoms, 96 k-points, 768-point k-mesh for the density of states, spin-polarised): 36 s on 16 vCPUs (AMD EPYC).", "r²SCAN+SOC single point with density of states (17 atoms, 96 k-points, 768-point k-mesh for the density of states): 2.5 min on 16 vCPUs (AMD EPYC).", "r²SCAN+SOC single point with band energies (17 atoms, 96 k-points, bands at 17 k-points): 46 s on 16 vCPUs (Intel Xeon).", "Together these used 3.2 vCPU-hours."]}}